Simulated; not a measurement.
{"formula": "NaZnMoO4(OH)", "space_group": "Pnma", "property": "relaxed structure and formation energy", "method": {"name": "r²SCAN", "program": "dft", "known_error": "On oxides and halides in our tests, it missed measured formation enthalpies by 0.07 eV per atom and volumes by 1% on average. Its competing phases and elements may have used any of our builds. Put on one zero, their energies agreed within 0.13 meV per atom in nine of ten, but about one magnetic run in fifty ended in another state."}, "notes": ["The hull is built from a list of measured and predicted phases of these elements, in the same method. Most of those were relaxed by a learned potential and then loosely by DFT, which in a few left the potential's cell as it was.", "In our tests the cohesive energies of 22 transition metals missed by 0.4 eV per atom on average, and a compound carries its elements' errors in proportion.", "A label such as O1 counts that element's sites, in the structure's order.", "Our list of phases has no other structure of this formula, so none was compared.", "In a wide-gap oxide of Ti, V, Nb, Ta, Mo or W, the gap in r²SCAN is typically 0 to 15% below the measured edge of absorption, by our tests."], "structure": {"cell": {"a": 7.83, "b": 6.124, "c": 9.218}, "sites": [["Na", "4c", 0.1374, 0.25, 0.3123], ["Zn", "4a", 0, 0, 0], ["Mo", "4c", 0.124, 0.25, 0.6709], ["O", "4c", 0.1324, 0.25, 0.0653], ["O", "4c", 0.3151, 0.25, 0.5629], ["O", "4c", 0.4536, 0.25, 0.9517], ["O", "8d", 0.1141, 0.0133, 0.7806], ["H", "4c", 0.2465, 0.25, 0.0229]], "relaxed_in": "r²SCAN", "before_relaxation": {"source": "a measured one from the Crystallography Open Database", "space_group": "Pnma", "cell": {"a": 7.85, "b": 6.148, "c": 9.292}, "sites": [["Na", "4c", 0.1357, 0.25, 0.3104], ["Zn", "4a", 0, 0, 0], ["Mo", "4c", 0.1238, 0.25, 0.6706], ["O", "4c", 0.1309, 0.25, 0.0643], ["O", "4c", 0.3125, 0.25, 0.5617], ["O", "4c", 0.4529, 0.25, 0.948], ["O", "8d", 0.114, 0.0153, 0.7785], ["H", "4c", 0.217, 0.25, 0.043]]}}, "values": {"formation_energy_eV_per_atom": -1.899, "energy_above_hull_meV_per_atom": 0, "cohesive_energy_eV_per_atom": 4.65, "band_gap_eV": 3.44, "gap_is_direct": false, "least_direct_gap_eV": 3.64, "density_g_per_cm3": 3.99, "volume_Å3_per_atom": 12.28, "magnetic_order": "none", "dimensions_of_bonding": 3, "is_polar": false, "nearest_neighbours_Å": {"O–H": 0.97, "Mo–O": 1.75, "Zn–O": 1.94, "Na–O": 2.28}, "neighbours": {"Na": "7 O at 2.28 to 2.70 Å", "Zn": "6 O (2 at 1.94, 2 at 2.19 and 2 at 2.21 Å, the nearest two 180° apart) [ZnO₆ octahedron, uneven bonds, angles 83 to 97°]", "Mo": "4 O (1 at 1.75, 2 at 1.77 and 1 at 1.80 Å) [MoO₄ tetrahedron]", "O1": "1 H at 0.97 Å, 2 Zn at 1.94 Å (Zn–O–Zn 104°) and 1 Na at 2.28 Å", "O2": "1 Mo at 1.80 Å, 2 Zn at 2.19 Å and 1 Na at 2.70 Å", "O3": "1 Mo at 1.75 Å and 1 Na at 2.61 Å", "O4": "1 Mo at 1.77 Å, 1 Zn at 2.21 Å (Mo–O–Zn 125°) and 2 Na at 2.54 and 2.69 Å", "H": "1 O at 0.97 Å, facing 1 O at 1.75 Å (O–H···O 178°)"}, "shortest_distances_of_other_pairs_Å": {"Zn–Zn": 3.06, "Na–Mo": 3.31, "Na–Zn": 3.43, "Zn–Mo": 3.53}, "lowest_mixture_of_other_formulas": [{"formula": "Na2MoO4·2H2O", "space_group": "Pbca", "share_of_atoms": 0.361, "formation_energy_eV_per_atom": -1.69}, {"formula": "ZnMoO4", "space_group": "P2/c", "share_of_atoms": 0.333, "formation_energy_eV_per_atom": -1.983, "structure_is_from": "the Materials Project"}, {"formula": "Na2MoO4", "space_group": "Fd-3m", "share_of_atoms": 0.194, "formation_energy_eV_per_atom": -2.239, "structure_is_from": "the Materials Project"}, {"formula": "ZnO", "space_group": "P6_3mc", "share_of_atoms": 0.111, "formation_energy_eV_per_atom": -1.636, "structure_is_from": "the Materials Project"}], "energy_above_that_mixture_meV_per_atom": -10}, "measured": ["Measured at an unlisted temperature: a = 7.850 Å, b = 6.148 Å and c = 9.292 Å (Marsh and Schomaker, Inorganic Chemistry, 1979; COD 9012510). The relaxed volume is 1.4% smaller. In the measured cell, the relaxed fractional coordinates put every atom but H within 0.04 Å of its measured place, and every H within 0.30 Å. A measured place of H is often rough, above all where it was found with X-rays, which hardly see H and put it too near the atom that it is bonded to.", "Measured: density 3.965 g/cm³ (single crystal, calculated from lattice parameters, X-ray).", "Measured: volume 12.46 Å³/atom (diffraction)."], "notes_on_the_results": {"notes": ["DFT reaches this structure both by itself and after a learned potential has taken the relaxation's first steps. No distortion of lower symmetry was looked for, except any that an order of spins or orbitals brings, so the crystal may be unstable against one.", "Through its 7 O, Na shares edges with 2 Na, 4 Zn and 1 Mo, and corners with 4 Mo. Through its 6 O, Zn shares edges with 4 Na and 2 Zn, and corners with 4 Mo. Through its 4 O, Mo shares an edge with 1 Na, and corners with 4 Na and 4 Zn.", "The formation energy is relative to bcc Na, hcp Zn, bcc Mo, O₂ molecules and H₂ molecules.", "The ZnMoO₄ in the mixture lies 2 meV per atom below a measured form, which is in space group P-1 (COD 1528282).", "The relaxed crystal is itself among the listed phases, one from the Materials Project, and the Materials Project or the COD lists a sample in its space group.", "No moments survive from a start with parallel spins.", "The band gap is indirect, from Γ to the zone-boundary point k = (0, 0.5, 0). The least direct gap lies at Γ. Here k is in the reciprocal axes of the conventional cell."]}, "run_times": {"relaxation_and_ground_state": ["The learned potential PET-MAD, first guess at the structure, which DFT may not use (36 atoms): 14 s on 4 vCPUs (Intel Xeon).", "r²SCAN single point (36 atoms, 24 k-points, spin-polarised): 34 s on 4 vCPUs (AMD EPYC).", "r²SCAN single point, 2 runs (36 atoms): 10 s (24 k-points, spin-polarised) and 11 s (90 k-points) on 16 vCPUs (AMD EPYC).", "r²SCAN relaxation, 2 runs (36 atoms): 13 s (16 k-points, 8 steps) and 14 s (24 k-points, 5 steps) on 16 vCPUs (AMD EPYC).", "r²SCAN single point with band energies, 2 runs (36 atoms, 24 k-points): 10 s (bands at 15 k-points) and 17 s (bands at 57 k-points) on 16 vCPUs (AMD EPYC).", "r²SCAN single point with band energies (36 atoms, 24 k-points, bands at 7 k-points): 21 s on 4 vCPUs (AMD EPYC).", "Together these used 25 vCPU-minutes."]}}